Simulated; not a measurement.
{"formula": "ScNbRh2", "space_group": "P4/mmm", "property": "orbital make-up of the electronic states", "method": {"name": "r²SCAN, with Löwdin's projections of the states", "program": "our DFT code", "known_error": "In our tests on 61 crystals, our DFT code and VASP agreed within 0.05 eV on a centre and 1 point on a share nine times in ten, but another choice of orbitals often changes a share by 10 to 60% of itself, and typically moves a centre by 0.1 eV, or by 0.3 for an early metal's d and 0.7 for a metal's p."}, "notes": ["Our DFT code projects the states on free atoms' orbitals, made orthogonal by Löwdin's method, and our own script averages over energy, so counts and shares are approximate.", "A shell's centre is the mean energy of the middle 80% of its filled states, over all its element's atoms, and its marks are the means around their 10% and 90% points. Its count includes its share of the bonds, so a formally empty shell has one too.", "Energies are from the Fermi level, and states are counted down to −12 eV, or −17 for Sc 3d and Nb 4d. A shell may have gaps between its marks, so its centre is a mean and needn't be a level. Weight in a distant band can pull a mark far out, and the centre too.", "Densities of states are of both spins, and are converged to about 5%, except beside narrow peaks and in dips. Those at the Fermi level are averaged over about 0.1 eV, so beside a steep edge they take in its tail.", "The rest of the states lies in shells that aren't named, such as most elements' outer s, or in no orbital, as between the atoms. Most metals' empty p shells aren't projected on, so their neighbours' counts and shares take in part of that weight.", "The d shell of Sc is wide enough to take in part of the neighbours' states, so its weight in the filled states and at the Fermi level can be too high."], "structure": {"cell": {"a": 3.018, "c": 7.058}, "sites": [["Sc", "1a", 0, 0, 0], ["Nb", "1b", 0, 0, 0.5], ["Rh", "2h", 0.5, 0.5, 0.2468]], "relaxed_in": "r²SCAN", "starting_structure": "a calculated one from the Alexandria database"}, "values": {"filled_shells": {"Sc 3d": {"electrons_per_atom": 1.8, "centre_eV": -2.75, "lower_mark_eV": -4.5, "upper_mark_eV": -0.7}, "Nb 4d": {"electrons_per_atom": 4.1, "centre_eV": -2.62, "lower_mark_eV": -4.7, "upper_mark_eV": -0.3}, "Rh 4d": {"electrons_per_atom": 8.3, "centre_eV": -3.08, "lower_mark_eV": -4.5, "upper_mark_eV": -1.5}}, "states_at_the_fermi_level_per_eV_per_atom": 0.76, "mean_states_per_eV_per_atom_in_ranges_from_the_fermi_level": {"−1.5 to 0 eV": 0.62, "−0.3 to 0 eV": 0.8, "0 to 0.3 eV": 0.7, "0 to 1.5 eV": 0.91}, "shares_at_the_fermi_level_percent": {"Nb 4d": 45, "Rh 4d": 30, "Sc 3d": 10, "the rest": 15}, "states_at_the_fermi_level_per_eV_per_atom_of_its_element": {"Sc 3d": 0.31, "Nb 4d": 1.37, "Rh 4d": 0.46}}, "ground_state": {"method": "r²SCAN", "program": "our DFT code", "energy_above_hull_meV_per_atom": 82, "magnetic_order": "none"}, "notes_on_the_results": {"notes": ["Within 1.5 eV of the Fermi level the density of states, per eV and atom and averaged over about 0.1 eV, is highest (1.59) at the upper end of that range. Within 1.5 eV of the Fermi level it is lowest (0.48) at −1.20 eV."]}, "run_times": {"this_property": ["Our DFT code, r²SCAN single point with density of states (4 atoms, 720 k-points, 4,840-point k-mesh for the density of states): 32 s on 4 vCPUs (Intel Xeon)."]}}